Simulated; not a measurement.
{"material": "Pm-3m LaAlO₃(110) on Fm-3m TiN(100)", "what": "A dielectric film's permittivity, and the inverse capacitance of its ideal interface, calculated in r²SCAN+rVV10", "check_against_measurements": "The interface capacitance from this method failed its check against measurements, so it is only an ideal, abrupt interface's and shouldn't be taken for a real device's. On six measured capacitors it did worse than guessing, being about 60 m²/F too low for two of amorphous Al₂O₃, for which sapphire stood in, and from 7 too low to 9 too high for the others. The permittivities were far better than guessing, but also missed the bars that were set beforehand: the static one through a few crystals with soft modes, and the electronic one narrowly.", "cell": {"method": "Both lattices are from r²SCAN+rVV10 in VASP, and the electrode is strained to fit the film. This is the pair's smallest fit, whose faces needn't be those that would grow. The learned potential PET-MAD, with D3's dispersion, relaxed 32 placings and chose the endings and how the two lie. r²SCAN+rVV10 in our DFT code then relaxed the stack to 0.01 eV/Å, within any symmetry that it nearly had, and with the electrode's last 3 Å held where that potential left it. The DFT runs have no spin. It wasn't searched for unstable modes, and nothing tests whether the two would react.", "film": {"bulk_lattice_lengths_A": [3.775, 3.775, 3.775], "atoms": 160, "thickness_between_outer_atoms_A": 20.9, "plane_at_the_interface_before_relaxing": "4 O"}, "electrode": {"bulk_lattice_lengths_A": [4.233, 4.233, 4.233], "atoms": 90, "thickness_between_outer_atoms_A": 8.7, "plane_at_the_interface_before_relaxing": "9 Ti and 9 N", "strain_in_the_plane": "+3.0% and −2.9%"}, "shortest_distance_across": "1.97 Å, from the electrode's Ti to the film's O"}, "definitions": "The permittivity is along the film's normal. For a film of thickness t, 1/C per area is t/(ε ε₀) plus this one interface's inverse capacitance, and a capacitor's other interface adds its own. t counts from where the film would begin if all its atoms had the density of its middle, and each Å by which that plane is moved into the film adds 11.29/ε m²/F. A negative value only means that the film acts thinner than t. The added oxide thickness is the same quantity in Å of SiO₂. The electrode's imperfect screening is included. A small part of that, the Fermi level's rise within its bands, was worked out from its levels outside the program. Here t counts from 1.74 Å above the electrode's highest atom. Our DFT code's own output counts t from the input's dielectric_boundary, midway between the two sides, and lacks that small part, so it prints another value.", "with_relaxed_ions": {"method": "r²SCAN+rVV10, on 4×2 k-points with 0.15 eV of Gaussian smearing. A charged sheet over the film draws in 3×10¹² electrons per cm², and the values come from a straight line through the potential's change in the film. The ions relax in its field, at 0 K, with the film free along its normal and in shear but clamped in its plane. Constant forces cancel those that the first relaxation left.", "program": "Our DFT code (PAW, 500 eV)", "known_error": "The permittivity was a median of 4% from measurements at room temperature, on 39 crystals, but four of the five measured above 30 came out 18 to 110% too high. The inverse capacitance failed its check, and in trials on about 40 stacks a thicker film, a tighter relaxation or an electrode's finer k-mesh moved it by up to 0.8 m²/F, but for one that then fell into another structure.", "errors_from_the_lines_bend_and_any_leak_alone": {"permittivity": 0.06, "inverse_capacitance_m2_per_F": 0.009}, "static_permittivity": 29.7, "inverse_interface_capacitance_m2_per_F": -0.8, "added_oxide_thickness_A": -0.3}, "with_frozen_ions": {"method": "r²SCAN+rVV10, on 4×2 k-points with 0.15 eV of Gaussian smearing. A charged sheet over the film draws in 3×10¹² electrons per cm², and the values come from a straight line through the potential's change in the film. The ions are frozen.", "program": "Our DFT code (PAW, 500 eV)", "known_error": "The permittivity was 5% too high on average, against 36 measured crystals. This inverse capacitance wasn't compared with measurements. A k-mesh twice as fine moved it by up to 0.3 m²/F on ten electrodes. VASP repeated it within 0.5 on five of the six stacks that had a value in both codes.", "errors_from_the_lines_bend_and_any_leak_alone": {"permittivity": 0.007, "inverse_capacitance_m2_per_F": 0.05}, "electronic_permittivity": 4.47, "inverse_interface_capacitance_m2_per_F": 0.2, "added_oxide_thickness_A": 0.1}, "bulk_crystal": {"method": "The dielectric response of the film's bulk crystal in r²SCAN+rVV10, along the film's normal, at 0 K and in a fixed cell", "program": "our DFT code", "known_error": "Against measurements, the electronic value was 5% too high on average (41 crystals). The static one was a median of 5% off (43), but up to 60% too high where a mode is soft, and over three times too high in rutile.", "pressure_at_this_lattice_GPa": 0.5, "static_permittivity": 29.5, "electronic_permittivity": 4.48}, "structure": {"about": "As relaxed above. The first 160 atoms are the film's.", "cell_in_the_plane_A": [[3.775, 5.338], [-11.325, 5.338]], "symbols": "O La Al O O O La Al O O O La Al O O O La Al O O O La Al O O O La Al O O O La Al O O O La Al O O O La Al O O O La Al O O O La Al O O O La Al O O O La Al O O O La Al O O O La Al O O O La Al O O O La Al O O O La Al O O O La Al O O O La Al O O O La Al O O O La Al O O O La Al O O O La Al O O O La Al O O O La Al O O O La Al O O O La Al O O O La Al O O O La Al O O O La Al O O O La Al O O Ti N Ti N Ti N Ti N Ti N Ti N Ti N Ti N Ti N Ti N Ti N Ti N Ti N Ti N Ti N Ti N Ti N Ti N Ti N Ti N Ti N Ti N Ti N Ti N Ti N Ti N Ti N Ti N Ti N Ti N Ti N Ti N Ti N Ti N Ti N Ti N Ti N Ti N Ti N Ti N Ti N Ti N Ti N Ti N Ti N", "positions_A": "-5.86 6.98 37.45; -7.75 7.96 36.52; -5.87 5.50 36.38; -7.75 5.20 36.54; -5.86 9.27 35.28; -5.87 6.55 34.92; -7.75 10.65 33.76; -5.87 8.01 33.78; -7.75 8.03 33.78; -5.87 6.77 32.33; -5.87 9.42 32.52; -7.75 8.00 31.09; -9.64 5.35 31.09; -7.75 10.67 31.10; -5.87 9.29 29.82; -5.87 6.61 29.70; -7.75 5.33 28.42; -5.87 8.00 28.42; -7.75 8.01 28.42; -5.87 6.71 27.04; -5.87 9.38 27.13; -7.75 8.00 25.75; -5.87 5.33 25.75; -7.76 5.33 25.75; -5.88 9.29 24.46; -5.87 6.62 24.37; -7.77 5.33 23.06; -5.88 8.00 23.07; -7.76 7.99 23.08; -5.88 6.72 21.68; -5.89 9.39 21.80; -7.77 7.96 20.35; -5.90 5.32 20.39; -7.78 5.30 20.42; -5.91 9.24 19.16; -5.99 6.57 18.99; -7.73 5.29 17.49; -5.89 8.02 17.77; -7.79 7.93 17.72; -5.80 9.43 16.61; -2.09 6.98 37.45; -3.98 7.96 36.52; -2.09 5.50 36.38; -3.98 5.21 36.54; -5.86 3.93 35.28; -2.09 6.55 34.92; -7.75 5.31 33.76; -5.87 2.67 33.78; -3.98 8.03 33.78; -2.09 6.77 32.33; -5.87 4.08 32.52; -3.98 8.00 31.09; -5.87 5.35 31.09; -7.75 5.33 31.10; -5.87 3.95 29.82; -2.09 6.61 29.69; -3.98 5.33 28.42; -2.09 8.00 28.42; -3.98 8.00 28.42; -2.09 6.72 27.03; -5.87 4.04 27.13; -3.98 8.00 25.75; -2.09 5.33 25.75; -3.98 5.34 25.74; -5.86 3.95 24.46; -2.09 6.62 24.35; -3.99 5.34 23.08; -2.10 8.01 23.07; -3.99 8.00 23.09; -2.12 6.75 21.65; -5.85 4.06 21.80; -4.03 7.98 20.41; -2.09 5.35 20.40; -3.99 5.35 20.36; -5.84 3.91 19.16; -2.02 6.55 18.93; -4.16 5.26 17.63; -2.16 8.00 17.87; -4.02 7.77 17.88; -6.09 3.83 16.56; -9.64 6.98 37.45; -0.20 2.62 36.52; -9.64 5.50 36.38; -7.75 10.54 36.54; 1.68 3.93 35.28; -9.64 6.55 34.92; -0.20 5.31 33.76; 1.68 2.67 33.78; -0.20 2.69 33.78; -9.64 6.77 32.33; 1.68 4.08 32.52; -0.20 2.66 31.09; 1.68 5.35 31.09; -0.20 5.33 31.10; 1.68 3.95 29.82; -9.64 6.61 29.69; -0.20 -0.01 28.42; -9.64 8.00 28.42; -0.20 2.67 28.42; -9.64 6.71 27.04; 1.68 4.04 27.13; -0.20 2.66 25.75; -9.64 5.33 25.75; -0.21 0.00 25.75; 1.68 3.95 24.46; -9.65 6.62 24.36; -0.20 -0.02 23.07; -9.63 8.01 23.07; -0.20 2.67 23.06; -9.64 6.72 21.66; 1.69 4.07 21.80; -0.18 2.64 20.44; -9.65 5.31 20.37; -0.20 0.00 20.38; 1.59 3.94 19.18; -9.67 6.64 18.90; -11.40 5.38 17.63; 1.72 2.88 17.73; -0.20 2.65 17.44; 1.89 4.39 16.63; -2.09 1.64 37.45; -3.98 2.62 36.52; 1.68 5.50 36.38; -0.20 5.21 36.54; -2.09 3.93 35.28; -2.09 1.21 34.92; -3.98 5.31 33.76; -2.09 2.67 33.78; -3.98 2.69 33.78; -2.09 1.43 32.33; -2.09 4.09 32.53; -3.98 2.66 31.09; -2.09 5.35 31.09; -3.98 5.33 31.10; -2.09 3.94 29.82; -2.09 1.27 29.69; -0.20 5.33 28.42; -2.09 2.66 28.42; -3.98 2.67 28.42; -2.09 1.38 27.03; -2.09 4.05 27.14; -3.98 2.67 25.75; 1.69 5.33 25.75; -0.20 5.34 25.75; -2.09 3.93 24.49; -2.08 1.28 24.35; -0.20 5.34 23.08; -2.08 2.68 23.08; -3.98 2.65 23.06; -2.07 1.42 21.64; -2.09 4.12 21.86; -3.97 2.68 20.46; 1.71 5.35 20.38; -0.18 5.42 20.41; -2.01 3.84 19.33; -2.00 1.28 18.85; -0.15 5.38 17.76; -2.07 2.89 17.81; -3.93 2.56 17.63; -2.17 4.50 16.88; -0.23 5.21 6.19; -1.91 4.03 6.00; -1.91 4.03 8.19; -0.23 5.21 8.17; -0.22 5.21 10.27; -1.91 4.03 10.26; -1.91 4.00 12.33; -0.24 5.22 12.35; -0.24 5.19 14.30; -1.88 4.00 14.38; -3.17 5.81 6.19; -4.84 4.62 6.00; -4.85 4.62 8.19; -3.17 5.81 8.17; -3.17 5.82 10.28; -4.85 4.63 10.30; -4.87 4.64 12.41; -3.16 5.82 12.39; -3.07 5.75 14.37; -4.74 4.65 14.51; -6.10 6.40 6.19; -7.78 5.22 6.00; -7.78 5.21 8.19; -6.10 6.40 8.17; -6.10 6.41 10.30; -7.78 5.22 10.32; -7.77 5.19 12.48; -6.10 6.42 12.45; -6.07 6.47 14.48; -7.77 5.27 14.67; -9.04 6.99 6.19; -10.72 5.81 6.00; -10.72 5.81 8.19; -9.04 6.99 8.17; -9.04 6.98 10.29; -10.71 5.80 10.31; -10.73 5.77 12.45; -9.03 6.98 12.43; -9.05 7.01 14.41; -10.77 5.82 14.67; -0.65 2.25 6.19; 1.45 6.40 6.00; 1.45 6.40 8.19; -0.65 2.25 8.17; -0.65 2.23 10.27; 1.45 6.40 10.28; 1.47 6.37 12.38; -0.64 2.23 12.39; -0.66 2.26 14.41; 1.41 6.41 14.57; -3.59 2.84 6.19; -1.49 6.99 6.00; -1.49 6.99 8.19; -3.59 2.84 8.17; -3.60 2.85 10.28; -1.49 7.00 10.29; -1.51 7.06 12.40; -3.58 2.84 12.38; -3.57 2.83 14.39; -1.46 6.97 14.58; -6.52 3.43 6.19; -4.42 7.59 6.00; -4.43 7.59 8.19; -6.52 3.43 8.17; -6.53 3.45 10.29; -4.43 7.60 10.31; -4.42 7.63 12.44; -6.51 3.45 12.46; -6.49 3.46 14.63; -4.39 7.61 14.58; -5.68 9.37 6.19; -7.36 8.18 6.00; -7.36 8.18 8.19; -5.68 9.37 8.17; -5.68 9.37 10.29; -7.36 8.18 10.31; -7.34 8.21 12.43; -5.68 9.38 12.45; -5.72 9.40 14.65; -7.40 8.18 14.54; 2.71 4.62 6.19; 1.03 3.44 6.00; 1.03 3.43 8.19; 2.70 4.62 8.17; 2.72 4.61 10.28; 1.03 3.43 10.28; 1.05 3.41 12.36; 2.70 4.61 12.42; 2.60 4.60 14.55; 0.97 3.40 14.41"}, "run_times": ["structure search with the learned potential PET-MAD and D3 (250 atoms): 703 s on 16 vCPUs (AMD EPYC).", "r²SCAN+rVV10 relaxation of the stack in our DFT code (250 atoms): 2,783 s on 32 vCPUs (AMD EPYC).", "r²SCAN+rVV10 gating of the stack with frozen ions in our DFT code (250 atoms): 850 s on 32 vCPUs (AMD EPYC).", "r²SCAN+rVV10 gating of the stack with relaxed ions in our DFT code (250 atoms): 6,612 s on 60 vCPUs (Intel Xeon).", "r²SCAN+rVV10 dielectric response of the bulk crystal in our DFT code (5 atoms): 20 s on 16 vCPUs (AMD EPYC)."]}